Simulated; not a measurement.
{"formula": "C11H9Cl2N3O", "space_group": "P-1", "property": "Bader charges", "method": {"name": "r²SCAN+rVV10, with Bader's analysis of the density", "program": "our DFT code", "known_error": "In our tests on over 100 crystals, our DFT code's and VASP's mean charges of an element differed by 0.01 e in the median, and by about 0.3 e at most, in perchlorates, where our DFT code's match a calculation with all the electrons."}, "notes": ["Sites are numbered by element in the order of the structure's list, and are given only where an element's atoms differ by 0.05 e or more.", "A Bader charge is not an oxidation state: in a salt it's usually smaller, and in an alloy it also counts how the atoms share the space.", "Our own script averages the atoms' charges, and gives any maximum of the density on a bond between two like atoms of a non-metal or metalloid to those atoms.", "The remaining notes are on the crystal's structure and ground state.", "In a crystal of molecules, the gap in r²SCAN+rVV10 was typically 35 to 45% narrower than by G₀W₀ in our tests."], "structure": {"cell": {"a": 6.66, "b": 6.9, "c": 12.22, "alpha": 80.84, "beta": 78.62, "gamma": 74.15}, "sites": [["C", "2i", -0.0032, 0.3738, 0.1207], ["C", "2i", 0.1878, 0.1355, 0.0317], ["C", "2i", 0.2333, 0.798, 0.5092], ["C", "2i", 0.2774, 0.5505, 0.1268], ["C", "2i", 0.3081, 0.4158, 0.3294], ["C", "2i", 0.3284, 0.2712, 0.5271], ["C", "2i", 0.3397, 0.8518, 0.4039], ["C", "2i", 0.3448, 0.7139, 0.5968], ["C", "2i", 0.424, 0.4657, 0.213], ["C", "2i", 0.4353, 0.3216, 0.4203], ["C", "2i", 0.4396, 0.1833, 0.6142], ["H", "2i", 0.1303, 0.5176, 0.8357], ["H", "2i", 0.0637, 0.82, 0.5225], ["H", "2i", 0.1413, 0.6668, 0.1595], ["H", "2i", 0.1573, 0.3062, 0.5423], ["H", "2i", 0.2385, -0.0008, 0.9901], ["H", "2i", 0.2567, 0.676, 0.6781], ["H", "2i", 0.3609, 0.6179, 0.0508], ["H", "2i", 0.4553, 0.6687, 0.814], ["H", "2i", 0.509, 0.5791, 0.2173], ["O", "2i", 0.1152, 0.4537, 0.3487], ["N", "2i", 0.0152, 0.7895, 0.9194], ["N", "2i", 0.1949, 0.395, 0.0973], ["N", "2i", 0.3211, 0.2427, 0.0395], ["Cl", "2i", 0.1977, 0.9589, 0.2966], ["Cl", "2i", 0.3054, 0.1192, 0.7451]], "relaxed_in": "r²SCAN+rVV10", "starting_structure": "a measured one from the Crystallography Open Database"}, "values": {"mean_charges_e": {"C": 0.33, "H": 0.09, "O": -1.19, "N": -0.96, "Cl": -0.21}, "charges_of_unlike_sites_e": {"C1": 1.08, "C2": 1.02, "C3": 0.03, "C4": 0.37, "C5": 1.02, "C6": 0.03, "C7": 0.07, "C8": -0.01, "C9": -0.04, "C10": -0.02, "C11": 0.09, "H1": 0.11, "H2": 0.1, "H3": 0.08, "H4": 0.13, "H5": 0.13, "H6": 0.08, "H7": 0.09, "H8": 0.08, "H9": 0.06, "N1": -1.25, "N2": -0.9, "N3": -0.74}, "mean_basin_volumes_Å3": {"C": 8.8, "H": 5.7, "O": 17.0, "N": 14.1, "Cl": 27.6}}, "ground_state": {"method": "r²SCAN+rVV10", "program": "our DFT code", "energy_above_hull_meV_per_atom": 337, "magnetic_order": "none"}, "notes_on_the_results": {"notes": ["The remaining notes are on the crystal's structure and ground state.", "Its volume ends 8% smaller than in the measured structure from which it began. The calculation leaves out thermal and zero-point expansion."]}, "run_times": {"this_property": ["Our DFT code, r²SCAN+rVV10 single point with Bader charges (52 atoms, 90 k-points): 45 s on 16 vCPUs (Intel Xeon)."]}}